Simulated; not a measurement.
{"formula": "CsBaNp2O7", "space_group": "P4/mmm", "property": "relaxed structure and formation energy", "method": {"name": "r²SCAN", "program": "dft", "known_error": "On compounds of Pa to Cm in our tests, with or without rVV10, it missed over 50 measured formation enthalpies by 0.07 to 0.08 eV per atom and 147 volumes by 2.2% on average."}, "notes": ["A learned potential took the relaxation's first steps, and DFT finished it. No distortion of lower symmetry was looked for, except any that an order of spins or orbitals brings, so the crystal may be unstable against one.", "The values with spin–orbit coupling rest on a further run, with no atom moved and the spins started along c. All the others leave it out. With Pa to Cm we haven't tested the coupling's effect on the formation energy against measurement, and it can differ much between functionals and between programs.", "The hull is built from a list of measured and predicted phases of these elements, in the same method. Most of those were relaxed by a learned potential and then loosely by DFT, which in a few left the potential's cell as it was.", "In our tests the cohesive energies of Th to Cm missed by up to 1 eV per atom.", "A label such as O1 counts that element's sites, in the structure's order.", "The formation energy is relative to bcc Cs, bcc Ba, α-Np and O₂ molecules.", "Our list of phases has no other structure of this formula, so none was compared.", "A partly filled 5f shell has several states in r²SCAN, and a calculation can end in one that is up to 0.1 eV per atom above the lowest, with another gap and another ranking of the magnetic orders.", "The moments on neptunium are the spins alone, without the orbital moment, which opposes the spin and is usually as large or larger. The real moments on neptunium, and their order, may be quite different, or they may vanish.", "Neptunium has no stable isotope, so this crystal is radioactive.", "Its two gaps alone don't show whether spin–orbit coupling has inverted the bands.", "With spin–orbit coupling a gap in r²SCAN is usually too narrow, unless the bands are inverted, so it needn't be nearer the real one than the gap without.", "r²SCAN can choose the wrong magnetic order, or give one to a crystal that really has none."], "structure": {"cell": {"a": 4.303, "c": 11.003}, "sites": [["Cs", "1a", 0, 0, 0], ["Ba", "1b", 0, 0, 0.5], ["Np", "2h", 0.5, 0.5, 0.303], ["O", "1d", 0.5, 0.5, 0.5], ["O", "2h", 0.5, 0.5, 0.1337], ["O", "4i", 0, 0.5, 0.3262]], "relaxed_in": "r²SCAN", "before_relaxation": {"source": "a calculated one from the Alexandria database", "space_group": "P4/mmm", "cell": {"a": 4.32, "c": 11.22}, "sites": [["Cs", "1a", 0, 0, 0], ["Ba", "1b", 0, 0, 0.5], ["Np", "2h", 0.5, 0.5, 0.3051], ["O", "1d", 0.5, 0.5, 0.5], ["O", "2h", 0.5, 0.5, 0.1366], ["O", "4i", 0, 0.5, 0.3262]]}}, "values": {"formation_energy_eV_per_atom": -3.064, "energy_above_hull_meV_per_atom": 90, "cohesive_energy_eV_per_atom": 5.91, "band_gap_eV": 0.39, "gap_is_direct": false, "least_direct_gap_eV": 0.57, "density_g_per_cm3": 6.98, "volume_Å3_per_atom": 18.52, "magnetic_order": "ferromagnetic", "kind_of_order_is_decided_in_this_method": true, "net_moment_μB_per_formula_unit": 1.0, "formation_energy_with_spin_orbit_eV_per_atom": -3.106, "band_gap_with_spin_orbit_eV": 0.13, "dimensions_of_bonding": 3, "is_polar": false, "nearest_neighbours_Å": {"Np–O": 1.86, "Ba–O": 2.88, "Cs–O": 3.38}, "neighbours": {"Cs": "8 O at 3.38 Å [distorted CsO₈ cube]", "Ba": "12 O (8 at 2.88 and 4 at 3.04 Å) [BaO₁₂ cuboctahedron]", "Np": "6 O (1 at 1.86 and 5 at 2.17 Å) [NpO₆ octahedron, uneven bonds, angles 83 to 97°]", "O1": "2 Np at 2.17 Å (180° apart) and 4 Ba at 3.04 Å", "O2": "1 Np at 1.86 Å and 4 Cs at 3.38 Å", "O3": "2 Np at 2.17 Å (166° apart) and 2 Ba at 2.88 Å"}, "shortest_distances_of_other_pairs_Å": {"Ba–Np": 3.74}, "lowest_mixture_of_other_formulas": [{"formula": "BaNpO4", "space_group": "Pbcm", "share_of_atoms": 0.545, "formation_energy_eV_per_atom": -3.286, "structure_is_from": "the Materials Project"}, {"formula": "Cs2NpO4", "space_group": "I4/mmm", "share_of_atoms": 0.318, "formation_energy_eV_per_atom": -2.701, "structure_is_from": "the Materials Project"}, {"formula": "NpO2", "space_group": "Fm-3m", "share_of_atoms": 0.136, "formation_energy_eV_per_atom": -3.689, "structure_is_from": "the Materials Project"}], "energy_above_that_mixture_meV_per_atom": 90}, "notes_on_the_results": {"notes": ["Through its 12 O, Ba shares faces with 4 Ba and 8 Np, and corners with 4 Ba. Through its 6 O, Np shares faces with 4 Ba, and corners with 5 Np (Np–O–Np 166 to 180°). That count leaves out Cs.", "In its magnetic order, a distortion shifts atoms by up to 0.07 Å, which is averaged out in the structure that is given. Before that averaging, half of Np has 6 O (1 at 1.85, 1 at 2.11 and 4 at 2.23 Å) and half has 6 O (1 at 1.87, 4 at 2.11 and 1 at 2.23 Å).", "Both edges of the gap belong to the majority spin. Its gap is called direct or indirect in the zone of the magnetic cell, which is twice as large as the crystal's primitive cell and folds its bands. r²SCAN puts the filled 5f levels of neptunium too high and the empty ones too low, so the real gap may be much wider than r²SCAN's, as it was by 1.5 to 2 eV in our tests of three dioxides."]}, "run_times": {"relaxation_and_ground_state": ["The learned potential PET-OMat, first guess at the structure, which DFT may not use (11 atoms): 9 s on 4 vCPUs (AMD EPYC).", "r²SCAN single point, 14 runs: from 13 s (11 atoms, 100 k-points, light settings) to 59 s (11 atoms, 64 k-points, spin-polarised, light settings) on 4 vCPUs (Intel Xeon), summing to 9.5 min.", "r²SCAN single point, 26 runs (spin-polarised): from 13 s (11 atoms, 50 k-points) to 3.9 min (22 atoms, 75 k-points, light settings) on 16 vCPUs, summing to 24 min.", "r²SCAN relaxation, 5 runs (spin-polarised): from 49 s (11 atoms, 196 k-points, 6 steps) to 5.2 min (22 atoms, 100 k-points, 11 steps) on 16 vCPUs (Intel Xeon), summing to 13 min.", "r²SCAN single point with band energies, 3 runs (22 atoms, spin-polarised): from 38 s (100 k-points, bands at 21 k-points) to 89 s (100 k-points, bands at 59 k-points) on 16 vCPUs, summing to 3.0 min.", "r²SCAN+SOC single point with band energies, 2 runs (22 atoms, 32 k-points): 5.0 min (bands at 14 k-points) and 17 min (with a search for the band edges over many further k-points) on 16 vCPUs (Intel Xeon).", "Together these used 17 vCPU-hours."]}}